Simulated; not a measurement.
{"formula": "Rh6PdPt", "space_group": "C2/m", "property": "optical response and colour of a metal", "method": {"name": "r²SCAN", "program": "dft", "known_error": "In our tests on 21 metals, its reflectance near 633 nm missed the measured one by 4 percentage points in the median, but by 19 to 28 in copper, TiN and AuAl₂, and in an earlier test by 38 in VN."}, "notes": ["The spectrum is that of independent particles, without local fields or spin–orbit coupling. The free electrons' damping isn't calculated, but taken as 0.1 eV. The transitions between bands are smeared by 0.1 eV, and their lifetimes, which would smooth peaks and dips, are left out.", "A reflectance is a flat surface's at normal incidence, and the colour is that of its mirror reflection in daylight. They and ε are means over polarisations. The film is free-standing and has that mean ε, and the sunlight is AM1.5G. The sphere is far smaller than the wavelength, and a value for a range is a mean over photon energy. The dip is the lowest clear local minimum from 390 to 750 nm, and its place is only rough.", "The lowest plasmon is taken as the first energy at which ε₁ rises through zero with an ε₂ under 2, or under 5 if that zero is sharp. The strongest peak of energy loss can lie far higher. Over 8 eV ε₁ often grazes zero, so the plasmon can be many eV wide, and another zero could have counted. Its energy hasn't been tested against measurement."], "structure": {"cell": {"a": 8.572, "b": 3.826, "c": 7.66, "beta": 116.55}, "sites": [["Rh", "4i", 0.2491, 0, 0.3742], ["Rh", "4i", 0.2504, 0, 0.8757], ["Rh", "4i", 0.499, 0, 0.2517], ["Pd", "2a", 0, 0, 0], ["Pt", "2c", 0, 0, 0.5]], "relaxed_in": "r²SCAN", "starting_structure": "a calculated one from the Alexandria database"}, "values": {"unscreened_plasma_energy_of_free_electrons_eV": 6.73, "least_unscreened_plasma_energy_over_polarisations_eV": 6.41, "polarisation_of_plasmon_and_onset": "none, as they are those of the mean ε", "lowest_plasmon_eV": 8.65, "interband_onset_eV": null, "reflectance_percent": {"450 nm": 78, "550 nm": 81, "633 nm": 82, "650 nm": 82}, "permittivity_at_633_nm": {"ε1": -35, "ε2": 30}, "dip_in_reflectance": {"wavelength_nm": 400, "reflectance_percent": 75}, "interband_ε2": {"0.5 eV": 218, "0.75 eV": 92, "1 eV": 66, "1.25 eV": 52, "1.5 eV": 43, "2 eV": 28, "3 eV": 14, "5 eV": 3.9}, "plasmonic_quality_−ε1/ε2_at_633_nm": 1.2, "colour_CIELAB": {"L*": 92, "a*": 0, "b*": 2, "C*": 2}, "sunlight_absorbed_by_an_opaque_piece_percent": 16, "daylight_through_a_10_nm_film_percent": 11, "width_of_hyperbolic_range_eV": 0.0, "absorption_of_a_small_sphere_in_water_um2_per_um3": {"400 to 700 nm": 6.7, "700 to 1350 nm": 1.4}, "mean_interband_ε2_from_800_to_2500_nm": 79}, "ground_state": {"method": "r²SCAN", "program": "dft", "energy_above_hull_meV_per_atom": 39, "magnetic_order": "none"}, "notes_on_the_results": {"notes": ["The free electrons' plasma energy is 6.73 eV (6.9 at 9° from c, 6.8 along b and 6.4 nearly perpendicular to the bc plane). With the transitions between bands, the lowest plasmon lies at 8.65 eV, where the mean ε₁ rises through zero and ε₂, with the free electrons' part, is 1.5.", "The mean ε₂ of the transitions between bands is already over 1 at 0.3 eV, the lowest energy that is looked at, so no onset is given. A clear window, in which it stays under 1 just above the plasmon, is looked for only where the plasmon lies under 5 eV.", "The absorption of a small sphere of it in water has no strong, clear peak between 0.5 and 5 eV, but rises to 102 μm² per μm³ by 5 eV. The sphere's plasmon needs ε₁ near −3.5 and a small ε₂."]}, "run_times": {"this_property": ["r²SCAN single point with independent-particle optics (8 atoms, 540 k-points, 147 bands, k·p interpolation between the k-points): 4.0 min on 4 vCPUs (AMD EPYC)."]}}